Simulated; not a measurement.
{"subject": "Diffusion of one Cu adatom on Pt(111)", "series": ["Adatoms on Pt(111), in which the adatom changes", "Cu adatoms on metals' close-packed faces, in which the substrate's metal changes"], "substrate": "The cell has Pt₆₄ and one adatom, in 11.10 × 11.10 Å at 60°, and is 22.3 Å high. It was cut from the fcc crystal (a = 3.926 Å in r²SCAN+rVV10), with close-packed rows along x, and its lowest 32 atoms are held. The clean slab was relaxed in each semilocal method, also from one random shake, which found nothing lower by over 0.02 eV. No other reconstruction was tried, whatever the real face does.", "method": {"r²SCAN+rVV10": "Plane-wave PAW in the DFT code, with a cutoff of 570 eV (the middle of a smooth one), 3 × 3 k-points centred on Γ, Gaussian smearing of 0.15 eV extrapolated to zero, and a dipole correction. Sites and saddles were run without spin, unless a test of each found a lower magnetic state. Each site and saddle is converged to 0.03 eV/Å on DFT's own forces, and each saddle's DFT curvature along its path is negative or nearly zero, unless a doubt says otherwise. Forces had an SCF tolerance of 1e-6 eV an atom, which is looser than the default. Each energy had the default, and the program's search for lower electronic states.", "PBEsol": "Converged in the same way at its own lattice constant (-0.2%), with a cutoff of 420 eV. Its points began at r²SCAN+rVV10's, and it had no search of its own for other sites or paths.", "RPBE": "Converged in the same way at its own lattice constant (+1.7%), with a cutoff of 420 eV. Its points began at r²SCAN+rVV10's, and it had no search of its own for other sites or paths.", "search": "The learned potential PET-MAD-S v1.6.0 and then PET-OMAD-S v1.0.0, corrected to this case's 9 r²SCAN+rVV10 points, proposed the structures. From 6 unlike places it found 2 sites and traced 2 paths between sites, and 4 exchanges with one surface atom, of which DFT followed the lowest if it came within about 0.6 eV of the hops. Every energy here is DFT's, but which sites a saddle joins, and the stability of each point in other directions, rest on that corrected potential. An exchange that DFT didn't follow can still end far below the adatom's lowest site.", "left_out": "The energies have no zero-point or thermal part, and no spin–orbit coupling. The cell is neutral, and the surface has no defects but those named."}, "known_errors": ["Against 87 measured barriers on flat faces, mostly of metals, r²SCAN+rVV10's median error is 26% (0.08 eV), more often too high than too low, which misses our mark of 20%. Between cases that share an adatom or a substrate and differ by over 0.1 eV, it has the right order in 169 of 186 pairs, with a mean error of 47% of the mean difference. The measurements have errors too, and those of different laboratories sometimes differ severalfold. On the 67 that all three have, the median errors are 25% in r²SCAN+rVV10, 26% in PBEsol and 19% in RPBE.", "Against 26 measured adsorption energies of metal atoms, nearly all on metals, r²SCAN+rVV10's median error is 26% (0.53 eV; always guessing the measured median gives 15%), and it binds too strongly in 21. That misses our mark of 10%.", "A harder search from other starts, begun on another potential, was made for 24 random cases of this sort. It changed none of 31 barriers by over 0.03 eV, and 2 more had a value in only one of the searches. Rearranged structures are only met by chance, and it met one over 0.1 eV below the usual search's lowest in 1 of those cases. In one its lowest site was 1.6 eV (20%) higher.", "In 15 random cases on flat metals, two more layers with a finer k-mesh and more vacuum changed barriers by a mean of 0.01 eV (2% of their mean size) and at most 0.03 eV, and adsorption energies by a mean of 0.04 eV (1% or less of their mean size) and at most 0.14 eV. In 1 case the larger cell gave no barrier. In one more the two cells' lowest sites were unlike structures, 2.8 eV apart.", "In 11 random cases on flat metals, a wider cell changed barriers by a mean of 0.01 eV (3% of their mean size) and at most 0.07 eV, and adsorption energies by a mean of 0.04 eV (1% of their mean size) and at most 0.11 eV. In one more the two cells' lowest sites were unlike structures, 1.1 eV apart."], "meanings": "An adsorption energy is from the clean slab and the free atom, and is negative where the atom binds. A barrier for hopping is the highest saddle on the lowest route that was found from the adatom's lowest site to a copy of it, less that site's energy. A structure counts as rearranged, and not as a site, if an atom of the slab has left its place, or if the adatom lies over 2 Å below where it would touch the slab from above (by covalent radii).", "doubts": ["Some of these results are doubtful; see the notes after them."], "energies_eV": {"barrier for hopping, in the easiest direction": {"r²SCAN+rVV10": 0.197, "PBEsol": 0.194, "RPBE": 0.165}, "adsorption energy": {"r²SCAN+rVV10": -3.73, "PBEsol": -3.6, "RPBE": -2.788}}, "agreement_between_methods": ["The barrier for hopping spans 0.032 eV among these 3 methods, or 17% of their mean size.", "The adsorption energy spans 0.942 eV among these 3 methods, or 28% of their mean size.", "They agree on the sign of each energy that more than one of them gives."], "rates_per_second": {"about": "At 25, 100, 250 and 400 °C, for crossing one copy of that saddle from the site that its barrier counts from, by transition-state theory with no tunnelling or recrossing. Every method takes r²SCAN+rVV10's prefactors, which treat the adatom alone, on a held slab, as a quantum harmonic oscillator. The prefactors haven't been checked against measurements, and an error of 0.1 eV in a barrier changes a rate 49-fold at 25 °C and 5.6-fold at 400 °C.", "hopping, in the easiest direction": {"prefactor": "2.6e12, 2.6e12, 2.6e12, 2.6e12 (from vibrations of 3.4, 3.4 and 6.1 THz at the site, and 4.4 and 6.2 THz across the saddle)", "note": "The barrier is under 3 kT from 400 °C in RPBE. The motion is then no longer by separate hops, and the rate is only a scale.", "r²SCAN+rVV10": "1.2e9, 5.6e9, 3.3e10, 8.6e10", "PBEsol": "1.4e9, 6.2e9, 3.5e10, 9.1e10", "RPBE": "4.2e9, 1.5e10, 6.6e10, 1.5e11", "fastest_over_slowest": "3.5, 2.7, 2, 1.7"}}, "routes_in_r²SCAN+rVV10": {"barrier for hopping, in the easiest direction": "Routes of this height span the whole plane. On the corrected potential one of them has 2 moves, of 1.6 and 1.6 Å, and advances by (2.8, 0.0) Å."}, "sites_and_saddles_in_r²SCAN+rVV10": {"lowest site": {"place": "an fcc hollow (above no atom of the second layer)", "nearest_neighbours_A": "3 Pt at 2.47", "height_over_the_clean_slab's_outermost_atom_A": 1.82, "most_displaced_atom_of_the_slab": "Pt, by 0.07 Å", "adatom's_Bader_charge_e": 0.39, "adatom's_Hirshfeld_moment_muB": 0.0, "change_in_the_work_function_eV": -0.57, "atoms_around_the_adatom_A": "Cu 0.00 0.00 0.00; Pt -1.45 -0.84 -1.81; Pt 1.45 -0.84 -1.81; Pt 0.00 1.67 -1.81; Pt 0.00 -3.21 -1.82; Pt -2.78 1.61 -1.82; Pt 2.78 1.61 -1.82"}, "saddle of the hop": {"energy_over_the_lowest_site_eV": 0.197, "place": "a bridge", "nearest_neighbours_A": "2 Pt at 2.40", "height_over_the_clean_slab's_outermost_atom_A": 1.84, "most_displaced_atom_of_the_slab": "Pt, by 0.12 Å", "adatom's_Bader_charge_e": 0.39, "adatom's_Hirshfeld_moment_muB": 0.0, "change_in_the_work_function_eV": -0.57, "adatom's_rough_share_of_the_motion_along_the_path": 0.94, "atoms_around_the_adatom_A": "Cu 0.00 0.00 0.00; Pt -0.80 1.27 -1.88; Pt 0.70 -1.33 -1.88; Pt 2.01 1.16 -1.78; Pt -2.11 -1.22 -1.79; Pt 0.65 3.60 -1.84; Pt 3.44 -1.24 -1.84; Pt -3.54 1.18 -1.84; Pt -0.75 -3.66 -1.84; Pt 0.64 0.37 -4.11"}, "other site 1": {"energy_over_the_lowest_site_eV": 0.074, "place": "an hcp hollow (above an atom of the second layer)", "nearest_neighbours_A": "3 Pt at 2.48", "height_over_the_clean_slab's_outermost_atom_A": 1.85, "most_displaced_atom_of_the_slab": "Pt, by 0.06 Å", "adatom's_Bader_charge_e": 0.39, "adatom's_Hirshfeld_moment_muB": 0.0, "change_in_the_work_function_eV": -0.56, "atoms_around_the_adatom_A": "Cu 0.00 0.00 0.00; Pt 0.00 -1.66 -1.83; Pt -1.44 0.83 -1.83; Pt 1.44 0.83 -1.83; Pt -2.78 -1.61 -1.85; Pt 0.00 3.22 -1.85; Pt 2.79 -1.61 -1.85; Pt 0.00 0.00 -4.10"}}, "clean_surface": {"work_function_eV": {"r²SCAN+rVV10": 5.83, "PBEsol": 5.81, "RPBE": 5.55}, "top_layer's_d_band_centre_from_the_Fermi_level_eV": {"r²SCAN+rVV10": {"Pt": -2.36}}}, "free_atom": {"moment_muB": {"r²SCAN+rVV10": 1.0, "PBEsol": 1.0, "RPBE": 1.0}}, "notes_on_the_results": {"doubts": ["For the lowest site, saddle of the hop, other site 1 and clean slab, the program warned in r²SCAN+rVV10 that it couldn't rule out a lower magnetic state."]}, "run_times": ["r²SCAN+rVV10 relaxation of a bulk metal in the DFT code (1 atoms): 10 s on 8 vCPUs (AMD EPYC).", "r²SCAN+rVV10 relaxation of a clean slab (64 atoms): 1,161 s on 16 vCPUs (AMD EPYC).", "search for sites and paths on the learned potential PET-MAD-S v1.6.0 (65 atoms): 298 s on 8 vCPUs (AMD EPYC).", "r²SCAN+rVV10 single points that steer the search in the DFT code, 2 runs (65 atoms): 62 to 244 s each on 16 vCPUs (AMD EPYC).", "search for sites and paths on the learned potential PET-OMAD-S v1.0.0, corrected to the DFT points so far, 4 runs (65 atoms): 48 to 187 s each on 8 vCPUs (AMD EPYC).", "r²SCAN+rVV10 points that settle a minimum, and its search for lower states, in the DFT code, 2 runs (65 atoms): 1,203 to 1,425 s each on 16 vCPUs (AMD EPYC).", "r²SCAN+rVV10 points that settle a saddle, and its search for lower states, in the DFT code (65 atoms): 1,441 s on 16 vCPUs (AMD EPYC).", "r²SCAN+rVV10 single point of a clean slab, with the search for lower states, in the DFT code (64 atoms): 1,027 s on 16 vCPUs (AMD EPYC).", "r²SCAN+rVV10 states of a free atom in the DFT code (1 atoms): 40 s on 8 vCPUs (AMD EPYC).", "r²SCAN+rVV10 single points for the adatom's vibrations in the DFT code, 2 runs (65 atoms): 254 to 334 s each on 16 vCPUs (AMD EPYC).", "PBEsol relaxation of a bulk metal in the DFT code (1 atoms): 7 s on 8 vCPUs (AMD EPYC).", "PBEsol relaxation of a clean slab, 2 runs (64 atoms): 21 to 217 s each on 16 vCPUs (AMD EPYC).", "PBEsol single point of a clean slab, with the search for lower states, in the DFT code (64 atoms): 193 s on 16 vCPUs (AMD EPYC).", "PBEsol states of a free atom in the DFT code (1 atoms): 11 s on 8 vCPUs (AMD EPYC).", "PBEsol points that settle a minimum, and its search for lower states, in the DFT code, 2 runs (65 atoms): 182 to 197 s each on 16 vCPUs (AMD EPYC).", "PBEsol points that settle a saddle, and its search for lower states, in the DFT code (65 atoms): 242 s on 16 vCPUs (AMD EPYC).", "RPBE relaxation of a bulk metal in the DFT code (1 atoms): 8 s on 8 vCPUs (AMD EPYC).", "RPBE relaxation of a clean slab, 2 runs (64 atoms): 15 to 217 s each on 16 vCPUs (AMD EPYC).", "RPBE single point of a clean slab, with the search for lower states, in the DFT code (64 atoms): 237 s on 16 vCPUs (AMD EPYC).", "RPBE states of a free atom in the DFT code (1 atoms): 11 s on 8 vCPUs (AMD EPYC).", "RPBE points that settle a minimum, and its search for lower states, in the DFT code, 2 runs (65 atoms): 194 to 272 s each on 16 vCPUs (AMD EPYC).", "RPBE points that settle a saddle, and its search for lower states, in the DFT code (65 atoms): 237 s on 16 vCPUs (AMD EPYC)."]}